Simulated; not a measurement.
{"title": "A matched pair for the selective deposition of Mo: MoO₂Cl₂, with no inhibitor, on W(110) and on HfO₂", "precursor": "MoO₂Cl₂ [dichlorodioxomolybdenum]", "co-reactant": "H₂ [hydrogen]", "series": ["Selective deposition: MoO₂Cl₂ [dichlorodioxomolybdenum], with no inhibitor, on two surfaces. The first is each member in turn, and the second is amorphous HfO₂ with 6.7 OH per nm²", "Selective deposition: each precursor, with no inhibitor, on two surfaces. The first is bare W(110), and the second is amorphous HfO₂ with 6.7 OH per nm²"], "method": "Plane-wave PAW DFT, on periodic slabs. Learned potentials quenched any glass and proposed the poses and paths, and r²SCAN+rVV10 refined the lowest, so it gives the structures, bond lengths and charges. The other functionals' energies are single points on those structures, with hybrids only where the slab has a gap. A lower pose or path may exist, and only a few sorts of first reaction were searched.", "known_errors": "Such calculations failed our test of whether they predict a measured selectivity. A kinetic rule, which we fixed beforehand, turned their energies into a call of growth on one surface, on the other, or with no selectivity. It was right for 22 of 50 published cases (44%), where always saying “no selectivity” is right for 25. Of the 25 selective cases it got 6 and had 3 backwards, and it called 9 of the other 25 selective. Where all the functionals agreed it was right for 19 of 38. On 24 further cases it got 11, as does that same guess. This tests the slabs, the energies and that rule together, and says nothing of any one energy's accuracy. The simpler comparisons of rates that are given here weren't tested themselves, and neither they nor the methods' agreement should be read as a forecast of whether or where a film grows. Each surface is one small, ideal patch, which is taken to stay as it is. A rate is that of the most reactive site that was found, however scarce, so a face with few such sites can seem as reactive as one with many. Steps, grain boundaries, dirt, later reactions, the precursor's decomposition in the gas and the growth of nuclei are left out, so a ratio of first steps' rates isn't a film's selectivity. This method's transition states missed our check against measurements: r²SCAN+rVV10 put 18 of 19, mostly of small molecules on silicon and metals, lower against the gas than experiments do, and was off by 0.38 eV on average (76% of their mean size, or 3.7 decades in a rate at 250 °C), and rev-vdW-DF2 by 0.30 eV (59%). A second check judged r²SCAN+rVV10's mean errors by pass marks that we fixed beforehand. Its measurements are mostly of small molecules, and its desorptions mostly of weakly bound ones, near 200 K. The 55 free-energy barriers to desorption from metals were 22% off, mostly too high, which passes, but is no better than guessing one value for all (rev-vdW-DF2 was 30% off, mostly too low, and misses). Without Au and Ag r²SCAN+rVV10's error is 32%, which would miss. The 31 on bare oxides and graphite were 18% off, which passes (rev-vdW-DF2 was 29% off, and misses). The 20 prefactors of desorption were 1.5 decades off, mostly too high, which only just passes, but is no better than guessing one value for all. The 16 free-energy barriers to a first reaction on metals were 26% off, mostly too low, which misses (rev-vdW-DF2 was 26% off, mostly too low, and misses). The 14 free-energy barriers to a layer's decomposition on metals were 51% off, mostly too high, which misses, and is no better than guessing one value for all (rev-vdW-DF2 was 50% off, and misses). The worst was four times too high, in a perfect layer that left its fragments no free site, and 3 more layers gave no value. The 10 chances that a precursor reacts at a collision were 4.2 decades off, too high in 8, which misses, and is no better than guessing one value for all (rev-vdW-DF2 was 4.0 decades off, too high in 8, and misses). About half of those references are our estimates from the dose that saturates a face, whereas the calculation is for its best site. The 12 chances that H₂ or CH₄ reacts at a collision with a metal were 1.6 decades off, too high in 12, which passes (rev-vdW-DF2 was 1.0 decades off, too high in 10, and passes). The 43 full layers' densities were 27% off, which misses. On metals the outcome was right for 42 of 43 molecules that react on heating, and 18 of 27 that leave whole, which misses. Another 5 of its slowest cases hadn't ended. No rate was checked for a precursor of Mo, Ru or Hf, on a native oxide, or for any precursor on a layer.", "definitions": "Energies are electronic ones, in eV, with no zero-point term. A binding energy, a top and a reaction energy count from the surface and the molecule apart, and are negative where they lie lower. A reaction's top is its highest saddle, or what stands in for one, and its products may lie higher still. Its barrier is that top above the whole molecule's bound state, as it's given. No barrier was searched between that state and the gas or a path's start, so the desorption barrier is taken as the binding's size. A reaction's values are those of the site where its path was followed, and its product may lie lower at another. A table of the fastest reaction's rates takes each method's own fastest at each temperature. A star marks what is bound to the surface, and ·H a molecule or ligand that has taken up a hydrogen.", "rates": {"about": "Rates are by transition-state theory, from each named method's energies on r²SCAN+rVV10's structures, with a value for each temperature. The spread is the range of the methods' logarithms. rev-vdW-DF2 and optB88-vdW are close kin, so their agreement shows little. Gases are ideal, with their translation, rigid rotation, symmetry number and spin. Calculated vibrations are r²SCAN+rVV10's harmonic ones, of the whole molecule and of the surface's light atoms that it engages. A small imaginary one counts as real, and any under 50 cm⁻¹ is raised to that. Estimated vibrations come from a rule of ours, which turns a gas's rigid motions into soft vibrations and is fitted to calculated ones, so their prefactors are only typical ones. On 919 calculated states, most of them outside that fit, it misses the free energy's thermal part by 12% on average (about 13-fold in a rate at 280 °C), and by far more with bulky ligands, so it's shifted to match a like calculated state where there is one. Where H₂ meets a precursor's fragment, the estimate for a top or an added product is instead the median of the like calculated ones, which misses those by 7% on average. Every site is taken to cover 0.2 nm², to match the calculated one, to ignore its neighbours and to trap each molecule that strikes it while it's empty. Desorption follows from that by detailed balance. “At once” marks a constant over kT/h, about 10¹³ s⁻¹, where this theory fails and no spread is given. A reaction's rate is how fast an unreacted site is converted for good, if that were its only reaction. A product can fall back until its by-product leaves, or until a further step uses it up, which is assumed to take a second. Only the time that a site spends unreacted is counted, so a rate can exceed that step's. A reaction with no barrier, whose product lies below the bound molecule, is taken straight from the gas, with no wait as that molecule, so its rate is an upper limit. An H atom that splits off an arriving molecule on a metal is assumed not to return. The rate includes the wait for a molecule, so it can't exceed the collisions, and methods that all reach that limit may still differ on the barrier. Tunnelling, other conformers and a weakly bound molecule's free gliding are left out, so the spread isn't the whole error. These are single steps on an ideal face, and not rates of growth.", "celsius": [250, 400, 550], "pressures_Pa": {"precursor": 10, "co-reactant": 100}}, "surfaces": {"W(110)": {"is": "bare W(110)", "work_function_eV": {"r²SCAN+rVV10": 4.99}}, "HfO₂": {"is": "amorphous HfO₂ with 6.7 OH per nm²", "note": "This is one patch of 1.2 nm² of one glass, whose sites differ from each other and from other patches'.", "slab's_band_edges_from_the_vacuum_eV": {"r²SCAN+rVV10": {"highest_filled": -5.69, "lowest_empty": -1.4}, "HSE06-D3(BJ)": {"highest_filled": -6.39, "lowest_empty": -1.07}}}}, "precursor_on_the_clean_surfaces": {"W(110)": {"cell": "1.13 nm², 64 atoms before the gas, 3×3 k-points and 540 eV", "doubts": ["Some of these results are doubtful; see the notes after them."], "whole_molecule": {"held_by": "3 bonds between its Mo and the face's W, 2 bonds between its O and the face's W and 4 bonds between its Cl and the face's W", "shortest_distances_Å": {"its Mo to the face's W": 2.45, "its O to the face's W": 1.96, "its Cl to the face's W": 2.56}, "its_most_stretched_bond": "Mo–Cl, by 20%", "bader_charge_of_the_bound_molecule_e": -2.01, "binding_energy_eV": {"r²SCAN+rVV10": -5.16, "rev-vdW-DF2": -4.6, "optB88-vdW": -4.55, "spread": "0.61 eV (12%)"}, "vibrations": "calculated", "desorption": {"log10_prefactor_per_second_at_400_C": 17.7, "log10_rate_constant_per_second": {"r²SCAN+rVV10": [-30.8, -20.0, -13.1], "rev-vdW-DF2": [-25.4, -15.7, -9.7], "optB88-vdW": [-24.9, -15.4, -9.3], "spread": [5.9, 4.6, 3.8]}}}, "fastest_reaction_by_r²SCAN+rVV10_at_400_C": {"equation": "MoO₂Cl₂ → MoO₂Cl* + Cl*", "doubts": ["Some of these results are doubtful; see the notes after them."], "sort": "scission of its Mo–Cl bond", "bader_charge_of_the_gas's_atoms_at_its_end_e": -1.77, "reaction_energy_eV": {"r²SCAN+rVV10": -5.53, "rev-vdW-DF2": -4.95, "optB88-vdW": -4.9, "spread": "0.63 eV (11%)"}, "vibrations": "calculated", "notes_on_the_results": {"doubts": ["No barrier was found on the path to its product, so its rate is an upper limit.", "Its reaction energy is that of a lower form of the product, to which no way was calculated."]}}, "log10_rate_of_the_fastest_reaction_per_site_per_second": {"r²SCAN+rVV10": [4.2, 4.2, 4.1], "rev-vdW-DF2": [4.2, 4.2, 4.1], "optB88-vdW": [4.2, 4.2, 4.1], "spread": [0.0, 0.0, 0.0]}, "other_reactions": [{"doubts": ["Some of these results are doubtful; see the notes after them."], "r²SCAN+rVV10": {"reaction_energy_eV": -6.31}, "notes_on_the_results": {"doubts": ["Another proposed path, which might be lower, came to nothing in DFT.", "One of its bonds parts where no saddle was located, so its saddle is that of another stage.", "Bonds other than its own changed too, and the energies include that.", "Its reaction energy is that of a lower form of the product, to which no way was calculated."]}}], "notes_on_the_results": {"doubts": ["The bound molecule has a bond far longer than in the gas (Mo–Cl, by 20%), so it's only loosely called whole."]}}, "HfO₂": {"cell": "1.19 nm², 105 atoms before the gas, 1×1 k-points and 540 eV", "doubts": ["Some of these results are doubtful; see the notes after them."], "whole_molecule": {"held_by": "2 bonds between its Mo and the face's O, 1 bond between its O and the face's Hf, 1 hydrogen bond between its Cl and the face's H and 1 hydrogen bond between its O and the face's H", "shortest_distances_Å": {"its Mo to the face's O": 2.07, "its O to the face's Hf": 2.21, "its Cl to the face's H": 2.14}, "its_most_stretched_bond": "Mo–Cl, by 9%", "bader_charge_of_the_bound_molecule_e": -0.22, "binding_energy_eV": {"r²SCAN+rVV10": -1.92, "rev-vdW-DF2": -1.5, "optB88-vdW": -1.7, "HSE06-D3(BJ)": -1.88, "ωB97M-V": -1.86, "spread": "0.42 eV (22%)"}, "vibrations": "calculated", "desorption": {"log10_prefactor_per_second_at_400_C": 18.1, "log10_rate_constant_per_second": {"r²SCAN+rVV10": [0.8, 4.7, 7.1], "rev-vdW-DF2": [4.8, 7.8, 9.7], "optB88-vdW": [3.0, 6.4, 8.5], "HSE06-D3(BJ)": [1.3, 5.0, 7.4], "ωB97M-V": [1.4, 5.1, 7.5], "spread": [4.0, 3.1, 2.6]}}}, "fastest_reaction_by_r²SCAN+rVV10_at_400_C": {"equation": "O–H* + MoO₂Cl₂ → O–MoO₂Cl* + HCl", "doubts": ["Some of these results are doubtful; see the notes after them."], "sort": "exchange of its Cl with the face's O–H", "lengths_at_its_top_Å": {"O–H, parting": 1.37, "H–Cl, forming": 1.44, "Mo–O, forming": 1.89}, "barrier_eV": {"r²SCAN+rVV10": 0.59, "rev-vdW-DF2": 0.48, "optB88-vdW": 0.54, "HSE06-D3(BJ)": 0.46, "ωB97M-V": 0.71, "spread": "0.25 eV (42%)"}, "reaction_energy_with_the_by_product_in_the_gas_eV": {"r²SCAN+rVV10": -1.02, "rev-vdW-DF2": -0.77, "optB88-vdW": -0.89, "HSE06-D3(BJ)": -1.1, "ωB97M-V": -1.01, "spread": "0.33 eV (32%)"}, "the_same_with_the_product_settled_to_a_lower_form_which_the_rates_do_not_use_eV": {"r²SCAN+rVV10": -1.22, "rev-vdW-DF2": -0.93, "optB88-vdW": -1.05, "HSE06-D3(BJ)": -1.31, "ωB97M-V": -1.21, "spread": "0.38 eV (31%)"}, "desorption_barrier_of_the_by_product_eV": {"r²SCAN+rVV10": 0.36, "rev-vdW-DF2": 0.33, "optB88-vdW": 0.36, "HSE06-D3(BJ)": 0.38, "ωB97M-V": 0.28, "spread": "0.10 eV (28%)"}, "vibrations": "calculated", "log10_prefactor_per_second_at_400_C": 12.4, "notes_on_the_results": {"doubts": ["An approximate top stands in for its transition state, so its rate is rough.", "Its top is a saddle that a separate search of ours found, and wasn't converged again here."]}}, "log10_rate_of_the_fastest_reaction_per_site_per_second": {"r²SCAN+rVV10": [4.2, 4.2, 4.1], "rev-vdW-DF2": [4.2, 4.2, 4.0], "optB88-vdW": [4.2, 4.2, 4.1], "HSE06-D3(BJ)": [4.2, 4.2, 4.1], "ωB97M-V": [4.2, 4.2, 4.1], "spread": [0.0, 0.0, 0.1]}, "other_reactions": [{"equation": "MoO₂Cl₂ → MoO₂Cl* + Cl*", "doubts": ["Some of these results are doubtful; see the notes after them."], "r²SCAN+rVV10": {"reaction_energy_eV": -1.87}, "notes_on_the_results": {"doubts": ["At 400 °C its product mostly falls back.", "One of its bonds parts where no saddle was located, so its saddle is that of another stage.", "Its saddle is very loose, or another motion's."]}}, {"equation": "O–H* + MoO₂Cl₂ → O–MoOCl₂(OH)*", "doubts": ["Some of these results are doubtful; see the notes after them."], "r²SCAN+rVV10": {"reaction_energy_eV": -1.96}, "notes_on_the_results": {"doubts": ["At 400 °C its product mostly falls back.", "Its reaction energy is that of a lower form of the product, to which no way was calculated."]}}], "notes_on_the_results": {"doubts": ["D3's coefficients for Mo switch near these structures, by a step of about 0.09 eV for each such atom, so HSE06-D3(BJ)'s values are less sure."]}}}, "co_reactant_on_the_clean_surface": {"W(110)": {"cell": "1.13 nm², 64 atoms before the gas, 3×3 k-points and 510 eV", "doubts": ["Some of these results are doubtful; see the notes after them."], "whole_molecule": {"held_by": "2 bonds between its H and the face's W", "shortest_distances_Å": {"its H to the face's W": 1.87}, "its_most_stretched_bond": "H–H, by 21%", "bader_charge_of_the_bound_molecule_e": -0.18, "binding_energy_eV": {"r²SCAN+rVV10": -0.57, "rev-vdW-DF2": -0.42, "optB88-vdW": -0.35, "spread": "0.22 eV (39%)"}, "vibrations": "calculated", "desorption": {"log10_prefactor_per_second_at_400_C": 14.6, "log10_rate_constant_per_second": {"r²SCAN+rVV10": [9.7, 10.8, 11.5], "rev-vdW-DF2": [11.1, 11.9, 12.4], "optB88-vdW": [11.8, 12.5, 12.8], "spread": [2.1, 1.7, 1.3]}}}, "fastest_reaction_by_r²SCAN+rVV10_at_400_C": {"equation": "H₂ → H* + H*", "doubts": ["Some of these results are doubtful; see the notes after them."], "sort": "scission of its H–H bond", "lengths_at_its_top_Å": {"H–H, parting": 1.04}, "bader_charge_of_the_gas's_atoms_at_its_end_e": -0.98, "barrier_eV": {"r²SCAN+rVV10": 0.03, "rev-vdW-DF2": 0.04, "optB88-vdW": 0.05, "spread": "0.02 eV"}, "top_eV": {"r²SCAN+rVV10": -0.55, "rev-vdW-DF2": -0.38, "optB88-vdW": -0.3, "spread": "0.25 eV (45%)"}, "reaction_energy_eV": {"r²SCAN+rVV10": -1.77, "rev-vdW-DF2": -1.44, "optB88-vdW": -1.34, "spread": "0.43 eV (24%)"}, "vibrations": "calculated", "log10_prefactor_per_second_at_400_C": 13.0, "notes_on_the_results": {"doubts": ["By r²SCAN+rVV10 at 400 °C its H could return within a second, so its rate holds only if that H is carried off."]}}, "log10_rate_of_the_fastest_reaction_per_site_per_second": {"r²SCAN+rVV10": [6.2, 6.2, 6.1], "rev-vdW-DF2": [6.2, 6.1, 6.0], "optB88-vdW": [6.2, 6.0, 5.8], "spread": [0.0, 0.2, 0.3]}, "notes_on_the_results": {"doubts": ["The bound molecule has a bond far longer than in the gas (H–H, by 21%), so it's only loosely called whole."]}}}, "co_reactant_on_what_the_precursor_leaves_at_250_C": {"HfO₂": {"the_fragment": "It's the product of O–H* + MoO₂Cl₂ → O–MoO₂Cl* + HCl. The fragment is taken as given. By r²SCAN+rVV10 at 250 °C and 10 Pa it forms at 10^4.2 s⁻¹ for each site. That first reaction has doubts of its own. An atom that is called the face's may be the fragment's.", "cell": "1.19 nm², 108 atoms before the gas, 1×1 k-points and 540 eV", "doubts": ["Some of these results are doubtful; see the notes after them."], "whole_molecule": {"held_by": "no bond or hydrogen bond, going by distances", "shortest_distances_Å": {"its H to the face's Hf": 3.26}, "bader_charge_of_the_bound_molecule_e": 0.0, "binding_energy_eV": {"r²SCAN+rVV10": -0.11, "rev-vdW-DF2": -0.09, "optB88-vdW": -0.12, "HSE06-D3(BJ)": -0.13, "ωB97M-V": -0.13, "spread": "0.04 eV (36%)"}, "vibrations": "calculated", "desorption": {"log10_prefactor_per_second_at_400_C": 12.9, "log10_rate_constant_per_second": {"r²SCAN+rVV10": [12.9, 12.9, 12.9], "rev-vdW-DF2": ["at once", 13.1, 13.0], "optB88-vdW": [12.8, 12.9, 12.8], "HSE06-D3(BJ)": [12.7, 12.8, 12.8], "ωB97M-V": [12.7, 12.8, 12.8], "spread": [null, 0.3, 0.2]}}}, "fastest_reaction_by_r²SCAN+rVV10_at_400_C": {"equation": "MoO₂Cl* + H₂ → MoHO₂* + HCl", "sort": "transfer of its hydrogen to the fragment's Cl", "lengths_at_its_top_Å": {"H–H, parting": 0.98, "H–Cl, forming": 1.57, "Mo–H, forming": 1.86}, "barrier_eV": {"r²SCAN+rVV10": 1.25, "rev-vdW-DF2": 1.19, "optB88-vdW": 1.25, "HSE06-D3(BJ)": 1.26, "ωB97M-V": 1.45, "spread": "0.26 eV (21%)"}, "top_eV": {"r²SCAN+rVV10": 1.14, "rev-vdW-DF2": 1.1, "optB88-vdW": 1.13, "HSE06-D3(BJ)": 1.13, "ωB97M-V": 1.32, "spread": "0.22 eV (19%)"}, "reaction_energy_with_the_by_product_in_the_gas_eV": {"r²SCAN+rVV10": 1.45, "rev-vdW-DF2": 1.33, "optB88-vdW": 1.4, "HSE06-D3(BJ)": 1.32, "ωB97M-V": 1.21, "spread": "0.24 eV (17%)"}, "desorption_barrier_of_the_by_product_eV": {"r²SCAN+rVV10": 0.41, "rev-vdW-DF2": 0.37, "optB88-vdW": 0.4, "HSE06-D3(BJ)": 0.39, "ωB97M-V": 0.15, "spread": "0.26 eV (63%)"}, "vibrations": "calculated", "log10_prefactor_per_second_at_400_C": 10.5}, "log10_rate_of_the_fastest_reaction_per_site_per_second": {"r²SCAN+rVV10": [-7.9, -5.2, -3.6], "rev-vdW-DF2": [-7.3, -4.9, -3.4], "optB88-vdW": [-7.6, -5.1, -3.5], "HSE06-D3(BJ)": [-7.6, -5.1, -3.5], "ωB97M-V": [-9.5, -6.6, -4.7], "spread": [2.2, 1.7, 1.3]}, "other_reactions": [{"equation": "MoO₂Cl* + H₂ → MoHOCl(OH)*", "r²SCAN+rVV10": {"top_eV": 1.35, "reaction_energy_eV": 0.51}, "notes_on_the_results": {"doubts": ["At 400 °C its product mostly falls back."]}}], "notes_on_the_results": {"doubts": ["D3's coefficients for Mo switch near these structures, by a step of about 0.09 eV for each such atom, so HSE06-D3(BJ)'s values are less sure."]}}}, "comparison": {"about": "These are calculated steps on ideal slabs, and no forecast of whether or where a film grows, even where the methods agree. A rule that we built on such steps called 22 of 50 published cases of selective deposition rightly (44%), where always saying “no selectivity” gets 25. What follows comes from the same states as the rates above. The precursor's uptake is how often an empty site gains it for at least a second. Where the bound molecule stays that long, every collision is assumed to count, less any that a calculated saddle before that state turns back. Otherwise it's the collisions times the chance of its likeliest reaction that leaves its central atom there. It has a range where a product can fall back or carry that atom off, or where the whole molecule, if it ignored its neighbours, would fill most sites but leaves within a second, as the further step that uses that state up takes a second or no time. Where r²SCAN+rVV10 has a by-product leave within that second, its calculated exit is the further step, and gives no range.", "log10_of_the_precursor's_uptake_on_W(110)_over_that_on_HfO₂": {"r²SCAN+rVV10": [0.0, 0.0, 0.0], "rev-vdW-DF2": [0.0, 0.0, 0.1], "optB88-vdW": [0.0, 0.0, 0.0], "spread": [0.0, 0.0, 0.1]}, "at_400_C": "By r²SCAN+rVV10, on W(110) the precursor binds by 5.2 eV and stays, and is assumed to be taken up at every collision, which is an upper limit, as any barrier on its way in is left out. On W(110) its bound state already has a bond far longer than in the gas, and so is partly reacted. On HfO₂ the precursor is taken up by reacting (O–H* + MoO₂Cl₂ → O–MoO₂Cl* + HCl), at very roughly 10^4 s⁻¹. On HfO₂ the top is approximate, so the rate is rough. Its calculated uptake is within tenfold on the two by all 3 methods. It's over 1 s⁻¹ on both by all 3 methods."}}